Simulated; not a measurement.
{"formula": "Na2Pb3PuSe6", "space_group": "C2/m", "property": "altermagnetism and spin splitting", "method": {"name": "r²SCAN+rVV10", "program": "dft", "known_error": "Its classing of a given order agreed with a second analysis for all 137 antiferromagnets in our tests, so it is as sure as the calculated order and structure."}, "notes": ["These values belong to the calculated collinear order, which may well not be the real one, and another order would have others.", "The values leave out spin–orbit coupling.", "The remaining notes are on the crystal's structure and ground state.", "A partly filled 5f shell has several states in r²SCAN, and a calculation can end in one that is up to 0.1 eV per atom above the lowest, with another gap and another ranking of the magnetic orders.", "The moments on plutonium are the spins alone, without the orbital moment, which opposes the spin and is usually as large or larger. The real moments on plutonium, and their order, may be quite different, or they may vanish. With five 5f electrons plutonium's real moment is about 1 μB at most, and with six it is zero, so a larger spin here doesn't mean a larger real moment.", "r²SCAN puts the filled 5f levels of plutonium too high and the empty ones too low, so the real gap may be much wider than r²SCAN's. The ground state leaves out spin–orbit coupling, which may narrow or close its gap.", "r²SCAN+rVV10 can choose the wrong magnetic order, or give one to a crystal that really has none."], "structure": {"cell": {"a": 7.385, "b": 12.647, "c": 7.392, "beta": 108.83}, "sites": [["Na", "4g", 0, 0.167, 0], ["Pb", "2c", 0, 0, 0.5], ["Pb", "4h", 0, 0.3343, 0.5], ["Pu", "2b", 0, 0.5, 0], ["Se", "4i", 0.2637, 0, 0.2442], ["Se", "8j", 0.2366, 0.3429, 0.231]], "relaxed_in": "r²SCAN+rVV10", "starting_structure": "a calculated one from the Alexandria database"}, "values": {"is_altermagnet": false, "largest_spin_moment_within_a_sphere_μB": 4.31}, "ground_state": {"method": "r²SCAN+rVV10", "program": "dft", "energy_above_hull_meV_per_atom": 8, "magnetic_order": "antiferromagnetic"}, "notes_on_the_results": {"notes": ["In the calculated order, spins are opposed in all of the Pu–Pu pairs at 7.32 Å and in half at 7.39 Å. The real crystal's pattern can be another.", "It isn't an altermagnet, since a translation takes one spin's atoms to the other's, which makes the two spins' bands the same at every k-point. None of the orders that were searched is one."]}}